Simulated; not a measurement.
{"material": "amorphous SiO₂/largely crystalline HfO₂ with an oxide layer of 50% Al and 50% P", "family": "dipole layers between amorphous silica and largely crystalline hafnia", "design": {"dopant": "P", "codopant": "Al", "share": 50}, "added_cations_1e14_per_cm2": {"Al": 3.63, "P": 3.63}, "method": "Learned potentials made this structure. NEP89 quenched the two films, and PET-MAD relaxed them, and then, with every mass set to 25 u, melted the middle of the stack at 5000 K, held it at 3200 K for 4.5 ps, cooled it to 1400 K in 9 ps and then to 100 K, and relaxed it. r²SCAN at 500 eV (PAW, Γ point, dipole correction) then relaxed it for up to 12 steps, towards 0.12 eV/Å. Atoms tagged 0 stayed where the potentials put them, and those tagged 2 moved as one body. The undoped stacks' and crystalline oxides' values were calculated beforehand in the DFT code, with the same PAW files. A threshold shift is the vacuum step of a blank, which is the same stack with a layer of HfO₂, less this stack's. In trials with P alone, no chain of bonds joined the silica to the hafnia in 3 of 16 cells. The shift of such a cell is that of two separate faces with the oxide between them, and not of a bonded gate stack.", "check_against_measurements": "This method missed its check: for six elements, differences between mean shifts were 0.32 V off, where 0.25 was allowed and predicting no change gives 0.44. That supports a large change's direction, and not its size. The other quantities are unchecked. Measured with Al alone, in other stacks: +40 mV for each 10¹⁴/cm² (Suarez-Segovia et al., IEEE Electron Device Letters), and +0.12 V for 0.56 nm of its oxide (Zheng et al., IEEE Transactions on Electron Devices, 2022). No measured shift was compared for P.", "limits": "There is no silicon channel, gate metal or fixed charge, and the layer was put at the interface by hand. The potentials have no explicit long-range electrostatics. PET-MAD's energies favour large dipoles more than r²SCAN's do, so it probably exaggerates differences between layers. The slab's free faces can set its gap. The melt's height is fixed by an assumed volume for each oxide, which the added thickness mostly repeats.", "note": "This is one small glass. Its step scatters from glass to glass by 0.6 to 1.2 V, depending on the layer, so only the mean of many is a prediction. A state's shares are as the DFT code divides it among the atoms, and another division would give other shares.", "zero_of_the_shifts": "The blank only adds HfO₂ to HfO₂, which should shift nothing, yet its vacuum step lies 0.26 ± 0.05 V from that of the stack with no layer, for an unknown cause. So the zero of these shifts is unsure by about that much, and those from the blank were mostly more negative than the measured ones. This layer's mean shift is negative from the blank and positive from the stack with no layer, so the calculation doesn't show which way it moves a threshold.", "threshold_shift_of_all_cells_V": {"mean": -0.025, "standard_error": 0.11, "cells": 124, "mean_from_the_stack_with_no_layer": 0.246}, "r2SCAN": {"vacuum_step_hafnia_less_silica_eV": -1.34, "slab_gap_eV": 4.013, "highest_filled_state_shares": {"O": 0.94, "Si": 0.0, "Hf": 0.06, "P": 0.0, "Al": 0.0}, "lowest_empty_state_shares": {"O": 0.43, "Si": 0.0, "Hf": 0.57, "P": 0.0, "Al": 0.0}, "threshold_shift_V": -0.335, "largest_force_left_eV_per_angstrom": 0.1, "dopants": {"Al": {"effective_coordination_number": 4.18, "oxygen_bond_angstrom": 1.783, "share_of_its_oxygens_on_Si": 0.33, "share_of_its_oxygens_on_Hf": 0.47}, "P": {"effective_coordination_number": 3.93, "oxygen_bond_angstrom": 1.535, "share_of_its_oxygens_on_Si": 0.27, "share_of_its_oxygens_on_Hf": 0.4}}, "Si_O_Si_bridges": 43, "oxygens_on_one_Si": 10, "O_O_bonds": 0}, "structure_from_the_learned_potentials": {"cell_angstrom": [10.5, 10.5, 30.0], "elements": "O O O Si O O O Si Si Si O O O O Si O O O O O O O O O O Si Si O O O Si Si O Si O O Si O O O Si Si Si O Si O O Si O O O O O O O O Si O Si O O Si Si O Si O Si Si O Si O O O Hf O O Hf O O Hf O O O Hf O O Hf Hf Hf O O Hf Hf O O O Hf Hf O O O O O O O Hf O Hf Hf Hf O O O O O O O Hf O O Hf O O Hf O Hf O O O Hf Hf O Hf O O O O O O O O Hf Hf O P O O O O O O O O O O O P O Al O P Al O O O Al Al P", "tags": "100111011010110110000010100110101110001000001010011100100010110000110111221221111112122221112211212222122111121212221111221121111111212112222121111111111111111111111111", "positions_angstrom": [[8.09, 9.662, 12.514], [8.244, 7.063, 5.434], [1.873, 1.411, 7.253], [1.665, 1.101, 14.897], [3.38, 5.83, 12.853], [2.476, 6.228, 10.384], [1.326, 9.439, 7.522], [6.724, 5.946, 10.971], [9.69, 2.715, 9.882], [7.905, 9.722, 8.729], [6.504, 2.309, 12.756], [9.821, 8.393, 6.712], [7.342, 7.313, 11.605], [1.551, 1.683, 13.373], [4.308, 3.884, 6.642], [0.866, 10.426, 11.512], [5.874, 2.985, 10.196], [9.495, 9.501, 9.059], [7.973, 9.884, 5.518], [5.726, 4.216, 5.919], [7.394, 2.097, 5.786], [3.8, 10.243, 7.747], [9.558, 1.102, 12.87], [7.485, 3.846, 7.835], [7.309, 5.883, 9.471], [7.238, 3.66, 6.223], [0.405, 1.994, 7.002], [0.351, 2.444, 11.0], [7.234, 4.596, 11.738], [1.698, 5.361, 7.989], [4.545, 9.752, 13.277], [2.68, 9.256, 8.37], [3.584, 3.968, 10.826], [2.186, 9.496, 11.546], [8.284, 2.268, 10.645], [7.784, 0.582, 7.848], [1.443, 4.853, 6.458], [3.001, 4.612, 5.948], [4.517, 3.293, 16.968], [8.394, 4.509, 5.444], [8.338, 4.94, 8.693], [3.43, 1.327, 7.643], [1.965, 6.646, 8.928], [0.536, 7.417, 8.985], [7.02, 8.89, 11.566], [4.382, 4.26, 8.246], [9.455, 4.3, 9.666], [0.031, 8.687, 8.115], [7.431, 8.528, 7.691], [2.562, 9.47, 9.973], [3.345, 10.296, 12.356], [5.601, 9.145, 12.226], [0.649, 3.451, 6.366], [0.347, 5.81, 5.655], [7.085, 9.596, 10.107], [4.195, 2.248, 6.555], [9.213, 5.822, 5.97], [9.158, 5.789, 7.597], [6.993, 3.014, 11.36], [9.852, 1.128, 6.122], [6.247, 7.354, 15.859], [0.528, 1.34, 12.163], [8.248, 0.815, 6.295], [3.086, 7.684, 8.309], [8.273, 8.459, 6.275], [10.147, 2.132, 8.398], [3.619, 5.533, 11.297], [4.408, 3.31, 9.596], [3.798, 1.894, 9.115], [5.75, 2.005, 14.182], [1.976, 8.15, 12.392], [5.121, 6.072, 10.914], [9.169, 1.084, 22.29], [5.246, 9.92, 22.991], [7.841, 5.494, 19.422], [3.972, 2.778, 24.189], [5.445, 6.241, 22.678], [5.054, 9.21, 20.623], [9.542, 7.956, 21.962], [1.738, 4.503, 20.233], [0.97, 2.567, 20.855], [1.291, 0.788, 18.526], [0.025, 9.585, 17.134], [2.865, 7.803, 23.935], [8.053, 5.612, 15.502], [1.077, 4.454, 22.496], [5.339, 2.707, 22.648], [7.799, 1.041, 23.827], [0.408, 6.45, 22.478], [5.113, 6.354, 20.459], [4.745, 9.851, 16.836], [3.634, 7.728, 20.208], [2.625, 4.456, 23.798], [3.426, 9.758, 24.384], [8.917, 3.869, 22.049], [7.206, 7.009, 21.628], [0.007, 2.652, 22.755], [8.388, 0.588, 19.237], [6.044, 8.189, 23.48], [6.894, 6.028, 24.176], [3.831, 4.361, 22.153], [6.36, 4.426, 22.272], [8.577, 2.41, 19.813], [8.759, 9.562, 23.789], [1.171, 8.398, 23.026], [7.642, 3.906, 20.522], [8.74, 7.981, 15.437], [9.872, 5.954, 18.604], [6.842, 7.242, 19.657], [8.02, 7.662, 23.35], [2.752, 8.139, 18.208], [9.168, 2.71, 24.308], [5.084, 0.532, 14.075], [1.494, 2.786, 24.361], [1.596, 6.212, 24.24], [1.149, 0.795, 22.82], [2.151, 6.426, 20.851], [0.947, 8.999, 18.903], [8.932, 1.183, 17.377], [5.249, 7.779, 18.367], [10.256, 9.891, 22.227], [3.899, 7.831, 22.277], [10.357, 5.236, 20.412], [4.833, 2.466, 18.788], [6.183, 0.098, 24.566], [4.284, 8.098, 16.527], [7.376, 9.263, 19.319], [3.982, 0.731, 19.205], [0.327, 6.952, 16.952], [0.376, 8.446, 15.549], [2.237, 1.122, 20.246], [10.154, 7.708, 19.415], [7.931, 4.354, 23.674], [2.88, 1.936, 15.677], [6.462, 0.979, 22.262], [1.346, 5.042, 18.226], [10.012, 10.242, 20.185], [6.693, 2.793, 24.157], [9.324, 6.087, 23.686], [3.849, 0.981, 22.313], [4.05, 6.069, 24.197], [5.463, 9.899, 18.762], [2.724, 1.177, 23.959], [3.088, 3.026, 19.601], [9.048, 10.287, 13.527], [2.771, 4.507, 15.719], [2.15, 7.118, 15.285], [2.125, 9.531, 20.489], [8.809, 3.266, 15.113], [6.585, 2.031, 15.528], [4.569, 3.19, 14.439], [4.128, 8.483, 14.27], [0.357, 1.613, 15.695], [1.815, 10.016, 15.168], [8.346, 0.233, 14.787], [7.996, 7.047, 17.64], [9.221, 4.539, 15.808], [5.813, 3.043, 20.382], [1.437, 5.611, 16.384], [0.085, 5.0, 15.297], [3.657, 3.281, 15.704], [8.262, 1.711, 15.768], [9.231, 4.381, 17.314], [10.164, 9.314, 13.8], [6.456, 1.132, 18.558], [0.169, 0.85, 17.205], [2.872, 7.296, 13.619], [7.733, 7.083, 16.13]]}, "structure_after_r2SCAN": {"cell_angstrom": [10.5, 10.5, 30.0], "elements": "O O O Si O O O Si Si Si O O O O Si O O O O O O O O O O Si Si O O O Si Si O Si O O Si O O O Si Si Si O Si O O Si O O O O O O O O Si O Si O O Si Si O Si O Si Si O Si O O O Hf O O Hf O O Hf O O O Hf O O Hf Hf Hf O O Hf Hf O O O Hf Hf O O O O O O O Hf O Hf Hf Hf O O O O O O O Hf O O Hf O O Hf O Hf O O O Hf Hf O Hf O O O O O O O O Hf Hf O P O O O O O O O O O O O P O Al O P Al O O O Al Al P", "tags": "100111011010110110000010100110101110001000001010011100100010110000110111221221111112122221112211212222122111121212221111221121111111212112222121111111111111111111111111", "positions_angstrom": [[8.159, 9.836, 12.339], [8.244, 7.063, 5.434], [1.873, 1.411, 7.253], [1.733, 1.241, 14.797], [3.391, 5.914, 12.808], [2.48, 6.22, 10.374], [1.326, 9.439, 7.522], [6.74, 6.017, 10.945], [9.718, 2.766, 9.854], [7.905, 9.722, 8.729], [6.502, 2.366, 12.674], [9.821, 8.393, 6.712], [7.357, 7.386, 11.587], [1.661, 1.793, 13.257], [4.308, 3.884, 6.642], [0.834, 10.542, 11.446], [5.911, 3.006, 10.129], [9.495, 9.501, 9.059], [7.973, 9.884, 5.518], [5.726, 4.216, 5.919], [7.394, 2.097, 5.786], [3.8, 10.243, 7.747], [9.588, 1.329, 12.783], [7.485, 3.846, 7.835], [7.322, 5.919, 9.448], [7.238, 3.66, 6.223], [0.405, 1.994, 7.002], [0.422, 2.567, 10.929], [7.235, 4.652, 11.695], [1.698, 5.361, 7.989], [4.514, 9.869, 13.173], [2.68, 9.256, 8.37], [3.642, 3.985, 10.835], [2.111, 9.56, 11.5], [8.314, 2.323, 10.611], [7.784, 0.582, 7.848], [1.443, 4.853, 6.458], [3.001, 4.612, 5.948], [4.472, 3.694, 16.726], [8.394, 4.509, 5.444], [8.338, 4.94, 8.693], [3.43, 1.327, 7.643], [1.965, 6.646, 8.928], [0.536, 7.417, 8.985], [7.044, 8.967, 11.538], [4.382, 4.26, 8.246], [9.475, 4.346, 9.657], [0.031, 8.687, 8.115], [7.431, 8.528, 7.691], [2.494, 9.469, 9.947], [3.334, 10.347, 12.205], [5.658, 9.255, 12.236], [0.649, 3.451, 6.366], [0.347, 5.81, 5.655], [7.031, 9.62, 10.061], [4.195, 2.248, 6.555], [9.213, 5.822, 5.97], [9.158, 5.789, 7.597], [7.017, 3.073, 11.301], [9.852, 1.128, 6.122], [6.162, 7.582, 15.589], [0.584, 1.476, 12.097], [8.248, 0.815, 6.295], [3.086, 7.684, 8.309], [8.273, 8.459, 6.275], [10.147, 2.132, 8.398], [3.653, 5.56, 11.272], [4.424, 3.309, 9.585], [3.798, 1.894, 9.115], [5.65, 2.149, 14.048], [1.862, 8.232, 12.363], [5.135, 6.136, 10.881], [8.998, 1.364, 22.004], [5.074, 10.201, 22.705], [7.706, 5.77, 19.156], [3.8, 3.058, 23.903], [5.273, 6.521, 22.392], [4.916, 9.47, 20.348], [9.37, 8.242, 21.675], [1.613, 4.756, 19.984], [0.85, 2.838, 20.595], [1.154, 1.019, 18.322], [-0.087, 9.8, 16.897], [2.694, 8.084, 23.649], [7.94, 5.808, 15.245], [0.906, 4.734, 22.21], [5.167, 2.988, 22.362], [7.628, 1.321, 23.54], [0.236, 6.73, 22.192], [4.97, 6.616, 20.186], [4.61, 10.076, 16.581], [3.492, 7.983, 19.938], [2.454, 4.737, 23.512], [3.255, 10.039, 24.098], [8.749, 4.152, 21.768], [7.047, 7.278, 21.345], [-0.165, 2.932, 22.469], [8.233, 0.873, 18.987], [5.873, 8.47, 23.194], [6.722, 6.309, 23.89], [3.66, 4.641, 21.867], [6.188, 4.707, 21.985], [8.409, 2.7, 19.542], [8.588, 9.842, 23.503], [0.999, 8.679, 22.74], [7.475, 4.194, 20.25], [8.668, 8.168, 15.14], [9.732, 6.198, 18.34], [6.709, 7.525, 19.375], [7.849, 7.943, 23.064], [2.6, 8.417, 17.977], [8.996, 2.991, 24.022], [4.966, 0.691, 13.947], [1.323, 3.067, 24.074], [1.424, 6.492, 23.953], [0.978, 1.075, 22.534], [2.004, 6.701, 20.584], [0.812, 9.287, 18.701], [8.845, 1.423, 17.14], [5.112, 8.021, 18.111], [10.085, 10.171, 21.941], [3.727, 8.111, 21.991], [10.221, 5.48, 20.137], [4.697, 2.744, 18.51], [6.011, 0.378, 24.28], [4.127, 8.319, 16.311], [7.232, 9.533, 19.036], [3.855, 1.01, 18.934], [0.181, 7.108, 16.677], [0.335, 8.625, 15.373], [2.141, 1.398, 20.016], [10.044, 7.946, 19.144], [7.76, 4.635, 23.388], [2.942, 2.081, 15.592], [6.291, 1.26, 21.976], [1.245, 5.26, 17.97], [9.84, 10.492, 19.916], [6.521, 3.074, 23.87], [9.152, 6.367, 23.4], [3.677, 1.262, 22.026], [3.879, 6.349, 23.911], [5.322, 10.171, 18.484], [2.553, 1.457, 23.673], [2.961, 3.297, 19.322], [9.027, 10.519, 13.396], [2.593, 4.616, 15.422], [2.143, 7.251, 15.185], [1.984, 9.823, 20.275], [8.689, 3.451, 14.886], [6.436, 2.207, 15.424], [4.49, 3.367, 14.211], [4.056, 8.603, 14.124], [0.4, 1.812, 15.499], [1.866, 10.158, 15.078], [8.229, 0.462, 14.597], [7.909, 7.291, 17.36], [9.106, 4.742, 15.558], [5.652, 3.311, 20.104], [1.322, 5.758, 16.156], [-0.029, 5.179, 15.035], [3.593, 3.493, 15.488], [8.12, 1.934, 15.58], [9.117, 4.592, 17.068], [10.17, 9.598, 13.708], [6.319, 1.403, 18.295], [0.069, 1.067, 16.981], [2.837, 7.378, 13.519], [7.639, 7.302, 15.848]]}, "run_times": ["melt and quench of 2 cells with the learned potential PET-MAD, 64 runs (168 atoms): 2,604 to 7,128 s each on 4 vCPUs (AMD EPYC, Intel Xeon).", "r²SCAN relaxation, 127 runs (168 atoms): 114 to 1,436 s each on 16 vCPUs (AMD EPYC, Intel Xeon).", "HSE06 single point, 4 runs (168 atoms): 409 to 771 s each on 16 vCPUs (AMD EPYC, Intel Xeon)."]}